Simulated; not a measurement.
{"conductor": "Cu (fcc)", "space_group": "Fm-3m (225)", "shape": "a free-standing (111) film", "atoms_in_the_bare_cut's_repeat": "Cu3", "cover_on_the_upper_face": "N", "nominal_thickness_nm_at_r²SCAN's_lattice": 0.62, "series": ["The (111) films of Cu (fcc), with N on the upper face", "Covers on the 0.62 nm (111) film of Cu (fcc)"], "about": "The ballistic conductance counts the channels that are open along the current, with the atoms at rest. It's the most that this perfect periodic structure could pass, with ideal contacts, and isn't a resistivity: a real line conducts far less once it's longer than a mean free path, and roughness can scatter its surface's states most.", "method": "Plane-wave PAW DFT in VASP, in r²SCAN, PBEsol and RPBE, at 450 eV, with the datasets N and Cu, about 13 Å of vacuum and no dipole correction. The structure is r²SCAN's, and in PBEsol and RPBE it's scaled evenly to that method's own bulk volume, without being relaxed again. The self-consistent run, which gives the work function, has a Gaussian smearing of 0.06 eV, and k-points that span 96 Å or more. In its fixed potential we took the bands and their slopes at 1848 k-points in r²SCAN, on a mesh that is 4 times as fine near the Fermi level. Our own script then continued each level linearly across its cell of that mesh, found the chemical potential at 300 K, and averaged the number of open channels over the electrons' energies. The bulk's values are calculated likewise, along the same direction. The nominal thickness is that of a layer that holds the conductor's atoms at the bulk's mean volume for an atom. The adsorption energy is over the bare film and half of a molecule of N2, at 0 K and with no zero-point energy, so a negative one binds. 1 fΩ m² is 10⁻¹⁵ Ω m², and one quantum is 77.5 µS.", "structure_found_by": "It's a flat cut through the crystal. It keeps r²SCAN's bulk lattice along its plane, in the shortest repeat. PBEsol relaxed all its atoms, both as cut and from a shaken start with no symmetry. The shaken one ended no lower, to within 4 meV, so r²SCAN then relaxed the other. Longer repeats and other packings weren't searched, so it needn't be the lowest form, and a real film might reconstruct or break up. One N atom in each 2 of those repeats was then set on the upper face at 6 places in turn, and the whole film was shaken and relaxed in PBEsol. Those ended up to 0.09 eV apart, and r²SCAN relaxed the lowest, in any symmetry that it nearly had and that cost it no energy. It did the same for the next that was over 0.02 eV higher, and this is the lower of the two. Other coverages, other orders and starts beneath the face weren't tried. The cover has one atom in every 2 repeats of the bare film, or 9.0 per nm². It's perfectly ordered, so it changes the bands but scatters nothing. Its atoms lie 2.5 Å apart, in rows that are 4.4 Å apart and run at 60° to [10-1] and 30° to [1-21]. r²SCAN's relaxation has 0.1 eV of smearing, and k-points that span 40 Å or more. With those it also tried a start with parallel moments and one with mixed signs. No moment of 0.1 μB stayed that lowers the cell by 3 meV, so the final runs start with no spin.", "tests": "Our sums gave free electrons' exact conductance within 1% in one, two and three dimensions, but they can miscount at a node or a small gap, usually upwards, unless the mesh there is very fine. Several metals' bulk conductances are within about 1% of those that a second code, our DFT code, gave by another method, and CoSi's and CuAl2's within 3%. A finer mesh moved most tested bulks' by at most about 1%. In seven films, of Cu, Ru, Mo, NiAl, MoP, CoSi and NbAs, a cutoff of 600 eV, 5 Å more vacuum, denser k-points or a finer mesh for the bands moved r²SCAN's conductance by at most 1.1%, its excess energy by 0.4% and its work function by 0.03 eV (0.7%). ", "lab_check": "The conductance hasn't been checked against measurements. The work functions missed our check, on 24 clean faces of ten elements, in films of 1.5 nm or more, against Derry, Kern and Worth's recommended values (as arXiv:1902.07811 quotes them). On average r²SCAN's were 0.28 eV (5.9%) off, PBEsol's 0.20 eV (4.2%) and RPBE's 0.41 eV (8.7%), mostly too low, where our mark was 5%. Their changes between faces were 38 to 43% off, against a mark of 35%, though about 89% had the right sign.", "results": {"r²SCAN": {"ballistic_conductance_along": {"[10-1]": {"in_quanta_of_2e2_over_h_per_nm_of_width": 5.44, "per_area_of_the_cross_section_per_fOhm_m2": 0.68, "the_bulk's_per_fOhm_m2": 1.17, "over_the_bulk's": 0.579, "over_the_bare_film's": 0.52, "quanta_with_the_chemical_potential_shifted_by_eV": {"-0.2": 5.35, "-0.1": 5.57, "+0.1": 4.78, "+0.2": 3.94}, "conductivity_over_the_bulk's_if_all_states_had_one_lifetime": 0.316}, "[1-21]": {"in_quanta_of_2e2_over_h_per_nm_of_width": 6.19, "per_area_of_the_cross_section_per_fOhm_m2": 0.774, "the_bulk's_per_fOhm_m2": 1.13, "over_the_bulk's": 0.686, "over_the_bare_film's": 0.645, "quanta_with_the_chemical_potential_shifted_by_eV": {"-0.2": 6.52, "-0.1": 6.6, "+0.1": 5.19, "+0.2": 4.02}, "conductivity_over_the_bulk's_if_all_states_had_one_lifetime": 0.351}}, "density_of_states_at_the_chemical_potential_per_eV_and_atom_of_the_conductor": 0.401, "the_bulk's_density_of_states": 0.282, "mean_of_the_two_faces'_work_functions_eV": 5.67, "adsorption_energy_eV_per_atom": 1.91}, "PBEsol": {"lengths_scaled_by": 0.9966, "ballistic_conductance_along": {"[10-1]": {"in_quanta_of_2e2_over_h_per_nm_of_width": 5.35, "per_area_of_the_cross_section_per_fOhm_m2": 0.672, "the_bulk's_per_fOhm_m2": 1.18, "over_the_bulk's": 0.568, "over_the_bare_film's": 0.508, "quanta_with_the_chemical_potential_shifted_by_eV": {"-0.2": 5.37, "-0.1": 5.57, "+0.1": 4.91, "+0.2": 4.02}, "conductivity_over_the_bulk's_if_all_states_had_one_lifetime": 0.312}, "[1-21]": {"in_quanta_of_2e2_over_h_per_nm_of_width": 6.04, "per_area_of_the_cross_section_per_fOhm_m2": 0.758, "the_bulk's_per_fOhm_m2": 1.14, "over_the_bulk's": 0.667, "over_the_bare_film's": 0.625, "quanta_with_the_chemical_potential_shifted_by_eV": {"-0.2": 6.54, "-0.1": 6.58, "+0.1": 5.49, "+0.2": 4.13}, "conductivity_over_the_bulk's_if_all_states_had_one_lifetime": 0.342}}, "density_of_states_at_the_chemical_potential_per_eV_and_atom_of_the_conductor": 0.412, "the_bulk's_density_of_states": 0.295, "mean_of_the_two_faces'_work_functions_eV": 5.67, "adsorption_energy_eV_per_atom": 1.74}, "RPBE": {"lengths_scaled_by": 1.0272, "ballistic_conductance_along": {"[10-1]": {"in_quanta_of_2e2_over_h_per_nm_of_width": 5.27, "per_area_of_the_cross_section_per_fOhm_m2": 0.641, "the_bulk's_per_fOhm_m2": 1.12, "over_the_bulk's": 0.574, "over_the_bare_film's": 0.526, "quanta_with_the_chemical_potential_shifted_by_eV": {"-0.2": 4.88, "-0.1": 5.27, "+0.1": 4.25, "+0.2": 3.79}, "conductivity_over_the_bulk's_if_all_states_had_one_lifetime": 0.3}, "[1-21]": {"in_quanta_of_2e2_over_h_per_nm_of_width": 6.15, "per_area_of_the_cross_section_per_fOhm_m2": 0.749, "the_bulk's_per_fOhm_m2": 1.07, "over_the_bulk's": 0.698, "over_the_bare_film's": 0.666, "quanta_with_the_chemical_potential_shifted_by_eV": {"-0.2": 6.09, "-0.1": 6.34, "+0.1": 4.6, "+0.2": 4.02}, "conductivity_over_the_bulk's_if_all_states_had_one_lifetime": 0.339}}, "density_of_states_at_the_chemical_potential_per_eV_and_atom_of_the_conductor": 0.493, "the_bulk's_density_of_states": 0.309, "mean_of_the_two_faces'_work_functions_eV": 5.42, "adsorption_energy_eV_per_atom": 2.21}}, "agreement_on_the_conductance_per_area": {"[10-1]": {"range_across_methods_as_percent_of_their_mean": 6, "it_is": "below the bulk's in every method"}, "[1-21]": {"range_across_methods_as_percent_of_their_mean": 3, "it_is": "below the bulk's in every method"}}, "inside_the_film": {"about": "In r²SCAN. The shares of the conductance along [10-1] weigh each state by its projections on the atoms' spheres, which favour d orbitals.", "layers": 3, "spacings_of_the_top_layers_in_the_bulk_and_here_A": [[2.064, 2.094], [2.064, 2.032]], "the_cover": {"atoms_per_nm2": 9.0, "height_over_the_conductor's_highest_atom_A": 1.0, "bonds_within_1.25_times_its_shortest_A": {"Cu": [1.82, 1.83, 1.83]}, "percent_of_the_conductance": 15.4}, "percent_of_the_conductance_by_layer_from_the_top": [["Cu2", 27.4], ["Cu2", 25.8], ["Cu2", 31.3]]}, "structure_in_r²SCAN": {"repeat_A": [[3.7926, 2.1896, 0.0], [-1.2642, 2.1896, 0.0]], "currents'_directions": {"[10-1]": [1.0, 0.0, 0.0], "[1-21]": [0.0, -1.0, 0.0]}, "atoms_A": [["Cu", 2.581, 1.412, 7.547], ["Cu", 1.331, 0.691, 9.577], ["Cu", 0.101, -0.019, 11.623], ["Cu", 3.855, 3.608, 7.534], ["Cu", 2.599, 2.883, 9.569], ["Cu", 1.245, 2.101, 11.712], ["N", 2.634, 1.443, 12.712]]}, "notes_on_the_results": {"doubts": ["In r²SCAN the cover is unstable to its molecules at this coverage."]}, "run_times": ["r²SCAN relaxation of a bulk crystal, in VASP (1 atoms): 18 s on 16 vCPUs (AMD EPYC).", "r²SCAN bands of a bulk crystal, in VASP (1 atoms): 175 s on 16 vCPUs (AMD EPYC).", "PBEsol relaxation of a bulk crystal, in VASP, 2 runs (1 atoms): 5 to 10 s each on 16 vCPUs (AMD EPYC).", "PBEsol bands of a bulk crystal, in VASP (1 atoms): 83 s on 16 vCPUs (AMD EPYC).", "RPBE relaxation of a bulk crystal, in VASP, 2 runs (1 atoms): 6 to 14 s each on 16 vCPUs (AMD EPYC).", "RPBE bands of a bulk crystal, in VASP (1 atoms): 78 s on 16 vCPUs (AMD EPYC).", "PBEsol relaxation of a film, in VASP, 10 runs (3 to 7 atoms): 18 to 585 s each on 16 vCPUs (AMD EPYC, Intel Xeon).", "r²SCAN relaxation of a film, in VASP, 3 runs (3 to 7 atoms): 55 to 261 s each on 16 vCPUs (AMD EPYC, Intel Xeon).", "r²SCAN single point of a film, in VASP, 7 runs (3 to 7 atoms): 50 to 255 s each on 16 vCPUs (AMD EPYC, Intel Xeon).", "r²SCAN bands of a film, in VASP, 2 runs (3 to 7 atoms): 885 to 5,559 s each on 16 vCPUs (AMD EPYC).", "r²SCAN single point of a bulk crystal, in VASP (1 atoms): 161 s on 16 vCPUs (AMD EPYC).", "PBEsol bands of a film, in VASP, 2 runs (3 to 7 atoms): 287 to 2,464 s each on 16 vCPUs (AMD EPYC, Intel Xeon).", "PBEsol single point of a bulk crystal, in VASP (1 atoms): 61 s on 16 vCPUs (AMD EPYC).", "RPBE bands of a film, in VASP, 2 runs (3 to 7 atoms): 272 to 1,256 s each on 16 vCPUs (AMD EPYC).", "RPBE single point of a bulk crystal, in VASP (1 atoms): 91 s on 16 vCPUs (AMD EPYC).", "PBEsol relaxation of a film, in VASP, which ended unfinished (7 atoms): 648 s on 16 vCPUs (Intel Xeon).", "r²SCAN relaxation of a molecule, in VASP, 2 runs (2 atoms): 21 to 35 s each on 16 vCPUs (AMD EPYC).", "r²SCAN single point of a molecule, in VASP (2 atoms): 20 s on 16 vCPUs (AMD EPYC).", "PBEsol single point of a film, in VASP (3 atoms): 69 s on 16 vCPUs (AMD EPYC).", "PBEsol relaxation of a molecule, in VASP, 2 runs (2 atoms): 8 to 25 s each on 16 vCPUs (AMD EPYC, Intel Xeon).", "PBEsol single point of a molecule, in VASP (2 atoms): 11 s on 16 vCPUs (AMD EPYC).", "RPBE single point of a film, in VASP (3 atoms): 85 s on 16 vCPUs (AMD EPYC).", "RPBE relaxation of a molecule, in VASP, 2 runs (2 atoms): 7 to 18 s each on 16 vCPUs (AMD EPYC, Intel Xeon).", "RPBE single point of a molecule, in VASP (2 atoms): 19 s on 16 vCPUs (AMD EPYC)."]}